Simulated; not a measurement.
{"formula": "Ba3Zn4Sn2", "space_group": "C2/m", "property": "orbital make-up of the electronic states", "method": {"name": "r²SCAN, with Löwdin's projections of the states", "program": "our DFT code", "known_error": "In our tests on 61 crystals, our DFT code and VASP agreed within 0.05 eV on a centre and 1 point on a share nine times in ten, but another choice of orbitals often changes a share by 10 to 60% of itself, and typically moves a centre by 0.1 eV, or by 0.3 for an early metal's d and 0.7 for a metal's p."}, "notes": ["Our DFT code projects the states on free atoms' orbitals, made orthogonal by Löwdin's method, and our own script averages over energy, so counts and shares are approximate.", "A shell's centre is the mean energy of the middle 80% of its filled states, over all its element's atoms, and its marks are the means around their 10% and 90% points. Its count includes its share of the bonds, so a formally empty shell has one too.", "In our tests against measurement (in arXiv:1505.05245 and arXiv:2007.11150), r²SCAN put the d states of Zn and Cd 1.6 to 3.2 eV too high.", "Energies are from the Fermi level, and states are counted down to −17 eV. A shell may have gaps between its marks, so its centre is a mean and needn't be a level. Weight in a distant band can pull a mark far out, and the centre too.", "Densities of states are of both spins, and are converged to about 5%, except beside narrow peaks and in dips. Those at the Fermi level are averaged over about 0.1 eV, so beside a steep edge they take in its tail.", "The rest of the states lies in shells that aren't named, such as most elements' outer s, or in no orbital, as between the atoms. Most metals' empty p shells aren't projected on, so their neighbours' counts and shares take in part of that weight.", "The empty d shell of Ba is projected on for the shares, and not for the counts.", "The d shell of Ba is wide enough to take in part of the neighbours' states, so its weight at the Fermi level can be too high.", "These states are calculated without spin–orbit coupling, which would split Ba 5p and Sn 5p."], "caution": "The crystal's structure or ground state is in some doubt; see the notes after the results.", "values": {"filled_shells": {"Ba 5p": {"electrons_per_atom": 6.0, "centre_eV": -13.89, "lower_mark_eV": -14.0, "upper_mark_eV": -13.8}, "Zn 3d": {"electrons_per_atom": 10.0, "centre_eV": -7.3, "lower_mark_eV": -7.6, "upper_mark_eV": -7.0}, "Sn 5s": {"electrons_per_atom": 1.7, "centre_eV": -6.98, "lower_mark_eV": -8.1, "upper_mark_eV": -3.4}, "Sn 5p": {"electrons_per_atom": 4.2, "centre_eV": -1.59, "lower_mark_eV": -4.7, "upper_mark_eV": -0.5}}, "states_at_the_fermi_level_per_eV_per_atom": 0.43, "mean_states_per_eV_per_atom_in_ranges_from_the_fermi_level": {"−1.5 to 0 eV": 0.64, "−0.3 to 0 eV": 0.46, "0 to 0.3 eV": 0.55, "0 to 1.5 eV": 0.53}, "shares_at_the_fermi_level_percent": {"Ba 5d": 49, "Sn 5p": 18, "Sn 5s": 1, "Zn 3d": 1, "the rest": 33}, "states_at_the_fermi_level_per_eV_per_atom_of_its_element": {"Ba 5d": 0.63, "Zn 3d": 0.005, "Sn 5s": 0.012, "Sn 5p": 0.34}}, "structure": {"cell": {"a": 12.709, "b": 4.642, "c": 9.509, "beta": 99.33}, "sites": [["Ba", "2a", 0, 0, 0], ["Ba", "4i", 0.3349, 0, 0.334], ["Zn", "4i", 0.0533, 0, 0.3927], ["Zn", "4i", 0.2742, 0, 0.9464], ["Sn", "4i", 0.3879, 0, 0.7226]], "relaxed_in": "r²SCAN", "starting_structure": "a guess, made by putting other elements into a known structure and scaling its cell"}, "ground_state": {"method": "r²SCAN", "program": "our DFT code", "energy_above_hull_meV_per_atom": 65, "magnetic_order": "ferromagnetic"}, "notes_on_the_results": {"notes": ["Within 1.5 eV of the Fermi level the density of states, per eV and atom and averaged over about 0.1 eV, is highest (1.01) at −0.80 eV. It stays above half of that from −1.63 to −0.53 eV, which reaches beyond those 1.5 eV. Within 1.5 eV of the Fermi level it is lowest (0.28) at the upper end of that range.", "The remaining notes are on the crystal's structure and ground state.", "DFT often gives a metal weak moments that the real one lacks, so this one's may not be real."]}, "run_times": {"this_property": ["Our DFT code, r²SCAN single point with density of states, 2 runs (9 atoms, 256 k-points, 1,575-point k-mesh for the density of states, spin-polarised): 2.0 to 2.2 min each on 16 vCPUs (AMD EPYC).", "Of these, the runs added for the analysis of the shells (methods run: r²SCAN) used 36 vCPU-minutes.", "Of these, the runs added for the analysis of the Fermi level (methods run: r²SCAN) used 32 vCPU-minutes.", "A calculation may also rest on runs that weren't added for it."]}}